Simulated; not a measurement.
{"formula": "Ti2Nb4C3S3", "space_group": "C2/c", "property": "plasma frequency and Fermi velocity", "method": {"name": "r²SCAN", "program": "The DFT code and BoltzTraP2 26.3.1", "known_error": "In our tests on 28 metals, its plasma frequencies missed the measured ones by 13% in the median and were mostly too high, most of all in the magnets Fe and FeSn, at 1.7 and 2.6 times the measured."}, "notes": ["BoltzTraP2 interpolated the bands from 3944 irreducible k-points. The sums over the Fermi surface are at 300 K, without spin–orbit coupling. The plasma frequency is Drude's, unscreened. All electrons are taken to have one mean free path λ, which isn't calculated. Correlations that make electrons heavier are left out."], "values": {"plasma_frequency_eV": 3.79, "rms_fermi_velocity_1e5_m_per_s": 4.91, "resistivity_times_mean_free_path_1e-16_ohm_m2": 17.5, "lowest_plasma_frequency_eV": 2.63, "highest_plasma_frequency_eV": 4.34, "resistivity_times_mean_free_path_along_best_axis_1e-16_ohm_m2": 13.8, "resistivity_times_mean_free_path_along_worst_axis_1e-16_ohm_m2": 33.1}, "structure": {"cell": {"a": 9.882, "b": 5.718, "c": 11.828, "beta": 106.15}, "sites": [["Ti", "8f", 0.0521, 0.0837, 0.9039], ["Nb", "8f", 0.1151, 0.4189, 0.0948], ["Nb", "8f", 0.2174, 0.4156, 0.4052], ["C", "4c", 0.25, 0.25, 0], ["C", "8f", 0.0797, 0.2399, 0.5], ["S", "4e", 0, 0.589, 0.25], ["S", "8f", 0.164, 0.0813, 0.2497]], "relaxed_in": "r²SCAN", "starting_structure": "a calculated one from the Open Quantum Materials Database"}, "ground_state": {"method": "r²SCAN", "program": "dft", "energy_above_hull_meV_per_atom": 0, "magnetic_order": "none"}, "notes_on_the_results": {"notes": ["The plasma frequency is 4.34 eV along a, 4.16 along b and 2.63 normal to the ab plane, with a root mean square of 3.79. On their own k-mesh, these sums have 0.30 states per eV and atom at the Fermi level.", "The resistivity times λ is 13.8 × 10⁻¹⁶ Ω m² along a, 14.5 along b and 33.1 normal to the ab plane, with a harmonic mean of 17.5."]}, "run_times": {"this_property": ["r²SCAN single point with band energies, 13 runs (24 atoms, 144 k-points): from 12 s (bands at 72 k-points) to 96 s (bands at 986 k-points) on 16 vCPUs (AMD EPYC), summing to 13 min.", "BoltzTraP2, band interpolation and Boltzmann transport, 4 runs (24 atoms, 12 bands): from 4 s (72 irreducible k-points) to 12 s (1,392 irreducible k-points) on 4 vCPUs (AMD EPYC), summing to 25 s.", "BoltzTraP2, band interpolation and Boltzmann transport (24 atoms, 12 bands, 3,944 irreducible k-points): 43 s on 32 vCPUs (AMD EPYC).", "Together these used 3.9 vCPU-hours."]}}